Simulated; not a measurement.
{"formula": "Fe2TiSi", "space_group": "Fm-3m", "property": "quasiparticle band gap", "method": {"name": "G₀W₀ from r²SCAN with the DFT code's correction for the incomplete basis, without phonons or spin–orbit coupling", "program": "The DFT code, with the basis correction from", "known_error": "In our tests on 9 compounds of Fe, Co or Ni, G₀W₀ from r²SCAN with the basis correction and the self-energy's diagonal alone missed 9 measured band gaps by 0.3 eV on average (by 35% in the median) and by 0.4 at worst, and was too wide in 8 and too narrow in 1. Spin–orbit coupling was included in 7 of those tests."}, "notes": ["If the gap lies between d levels of Fe, it is among the least sure in GW, and can change by over 0.5 eV with the functional that GW starts from.", "Coordinates of k are in the reciprocal axes of the conventional cell."], "values": {"band_gap_eV": 0.71, "gap_type": "indirect, but nearly direct", "valence_top_at": "Γ", "conduction_bottom_at": "X", "least_direct_gap_eV": 0.75, "least_direct_gap_at": "Γ", "numerical_error_eV": 0.25, "quasiparticle_weight_at_valence_top": 0.72, "quasiparticle_weight_at_conduction_bottom": 0.67, "gap_between_the_same_states_in_r²SCAN_eV": 0.79, "gap_between_the_same_states_with_bare_exchange_eV": 8.8}, "measured": ["Measured on Fe2TiSi (full Heusler L2_1, Fm-3m): band gap 0.4 eV (film, 300 K, optical absorption)."], "structure": {"cell": {"a": 5.644}, "sites": [["Fe", "8c", 0.25, 0.25, 0.25], ["Ti", "4a", 0, 0, 0], ["Si", "4b", 0.5, 0.5, 0.5]], "relaxed_in": "r²SCAN", "starting_structure": "a calculated one from the Materials Cloud three-dimensional crystals database, as copied in the data set Massive Atomic Diversity"}, "ground_state": {"method": "r²SCAN", "program": "dft", "energy_above_hull_meV_per_atom": 0, "band_gap_eV": 0.79, "magnetic_order": "none"}, "notes_on_the_results": {"notes": ["Other k-points, in another valley or along a flat band, lie so near an edge in energy that whether the gap is direct is too close to tell. Taken at face value, the conduction band is 0.01 eV higher at a point near k = (0.75, 0, 0) than at X.", "On 512 k-points, with the screening and the empty bands cut off at 100 eV, G₀W₀'s gap is an unconverged 1.05 eV between the final edge states. Extrapolating the mesh, from 128 and 512 points, changes that by 0.00 eV. The DFT code's own correction for the incomplete basis, taken from two further runs on that finer mesh, one without it and one with it and with the program's own choice of bands and screening cutoff, changes it by −0.34 eV. The numerical error is about ±0.25 eV, mostly from the basis. The basis's share of that error isn't measured for this crystal, but is taken as 40% of the correction, and at least 0.25 eV.", "The compact d levels of Fe and Ti converge very slowly with the basis in GW, so where they form a band edge, the gap rests on the DFT code's correction for that basis, and may be off by a few tenths of an eV. Its accuracy isn't established for Ti, where the error may be larger.", "As is usual, this G₀W₀ takes only the self-energy's diagonal, and linearises the quasiparticle equation. The weights Z are from the runs without the basis correction.", "The DFT code gives the quasiparticle levels and their correction for the basis, and our own scripts extrapolate them in k-points and interpolate them onto a denser mesh of k-points."]}, "run_times": {"this_property": ["G₀W₀@r²SCAN quasiparticle energies with their ground state, 2 runs (4 atoms, 126 bands, 100 eV screening cutoff): 9 s (128 k-points) and 24 s (8×8×8 k-mesh) on 4 vCPUs (AMD EPYC).", "r²SCAN single point with band energies (4 atoms, 8×8×8 k-mesh, bands at 25 k-points): 5 s on 4 vCPUs (AMD EPYC).", "G₀W₀@r²SCAN quasiparticle energies without the basis correction, with their ground state (4 atoms, 8×8×8 k-mesh, 126 bands, 100 eV screening cutoff): 29 s on 4 vCPUs (AMD EPYC).", "G₀W₀@r²SCAN quasiparticle energies with the basis correction, with their ground state (4 atoms, 8×8×8 k-mesh, 105 bands, 100 eV screening cutoff): 44 s on 4 vCPUs (AMD EPYC).", "Together these used 7.4 vCPU-minutes."]}}